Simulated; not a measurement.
{"formula": "Ca8IrIn2", "space_group": "C2/m", "property": "Mössbauer parameters", "of": {"nucleus": "193Ir"}, "method": {"name": "r²SCAN", "program": "dft", "known_error": "These runs use's own PAW data, which differ from the ground state's."}, "notes": ["Spin–orbit coupling is left out, which can move the gradients at and beside Ir and In. In our tests it moved some heavy elements' by next to nothing, and Bi's in Bi₂Se₃ by over half."], "structure": {"cell": {"a": 18.532, "b": 5.435, "c": 7.21, "beta": 109.68}, "sites": [["Ca", "4i", 0.0946, 0, 0.4101], ["Ca", "4i", 0.1475, 0, 0.9459], ["Ca", "4i", 0.2922, 0, 0.7155], ["Ca", "4i", 0.4804, 0, 0.2046], ["Ir", "2a", 0, 0, 0], ["In", "4i", 0.3215, 0, 0.2991]], "relaxed_in": "r²SCAN", "starting_structure": "a calculated one from the Alexandria database"}, "values": {"sites": {"Ir": {"isomer_shift_mm_per_s": 1.77, "quadrupole_splitting_mm_per_s": -2.09, "Vzz_1e21_V_per_m2": -12.5, "asymmetry": 0.72, "Vzz_axis": "along b"}}}, "ground_state": {"method": "r²SCAN", "program": "dft", "energy_above_hull_meV_per_atom": 41, "magnetic_order": "none", "kind_of_order_is_decided_in_this_method": false}, "notes_on_the_results": {"notes": ["The parameters are for atoms at rest. Velocities are for the γ ray of 73 keV. The splitting has the sign of eQVzz, for the ground level's tabulated quadrupole moment Q of +751 mb (Stone, IAEA, INDC(NDS)-0833, 2021).", "By Löwdin's projections in the DFT code, Ir's d orbitals hold 8.36 electrons, and dxy + dx²−y² − (dxz + dyz)/2 − dz² is 0.00, with z along the axis of Vzz. These counts move charge from anions to cations, so they compare only between sites with like neighbours, and to about 0.03 electron. A positive imbalance makes Vzz more positive, but uneven p orbitals, which aren't counted, often outweigh it.", "The isomer shift is against Ir metal, from the density at the nucleus by a straight line that is fitted to the measured shifts of 7 sites. So few sites make the known error itself unsure, and five of them are complex ions, which we calculated in salts of our own choice."]}, "run_times": {"this_property": ["r²SCAN single point with electric field gradients (11 atoms, 576 k-points): 2.8 min on 4 vCPUs (Intel Xeon).", "r²SCAN single point with electric field gradients on a coarser k-mesh as a check (11 atoms, 315 k-points): 70 s on 4 vCPUs (Intel Xeon).", "r²SCAN single point (11 atoms, 315 k-points): 17 s on 16 vCPUs (AMD EPYC).", "Together these used 20 vCPU-minutes."]}}